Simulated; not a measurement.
{"formula": "Ca2Si", "space_group": "Fm-3m", "property": "large polarons", "method": {"name": "r²SCAN, by Fröhlich's model and Feynman's solution of it, from the band masses, the Born charges and the vibrations at Γ", "program": "dft", "known_error": "In our tests on six simple semiconductors and halides, the electrons' coupling lay within 20% of the value that follows from measurements in five (listed by Devreese, arXiv:cond-mat/0004497) and was half of it in CuCl (whose measured phonon we took from memory), and holes, edges of d or f bands and compounds of Pb, Bi or Po weren't tested."}, "notes": ["Masses are in electron masses, at the polar phonons' energy from each band edge, and α is the Fröhlich coupling. The model leaves out short-range forces, which can trap a carrier whatever its α.", "Here k is in the reciprocal vectors of the cell that is given."], "caution": "Some of these results are doubtful; see the notes after them.", "values": {"electron_frohlich_coupling": 0.533, "electron_polaron_binding_meV": 19, "electron_polaron_mass_m_e": 0.51, "hole_frohlich_coupling": null, "hole_polaron_binding_meV": null, "hole_polaron_mass_m_e": null, "mean_longitudinal_polar_phonon_meV": 36}, "structure": {"cell": {"a": 7.16}, "sites": [["Ca", "8c", 0.25, 0.25, 0.25], ["Si", "4a", 0, 0, 0]], "relaxed_in": "r²SCAN", "starting_structure": "a calculated one from the Materials Project"}, "ground_state": {"method": "r²SCAN", "program": "dft", "energy_above_hull_meV_per_atom": 0, "magnetic_order": "none"}, "notes_on_the_results": {"notes": ["ε∞ is 9.69 and ε₀ is 16.1, and 1/ε∞ − 1/ε₀, as a mean over directions, is 0.0410. The longitudinal polar modes that screen most lie at about 36 meV.", "Electrons, at X: the conductivity mass is 0.47, and α uses ⟨√m⟩² = 0.45. Summed over the polar modes, α is 0.53, and with a mean phonon of 36 meV the length √(ħ/2mω) is 15.3 Å. The polaron is bound by 19.4 meV, and its mass is 0.51.", "Holes, at a point near k = (0.73, 0.73, 0): the conductivity mass is 1.8, and α uses ⟨√m⟩² = 2.3. Summed over the polar modes, α is 1.21, and with a mean phonon of 36 meV the length √(ħ/2mω) is 6.7 Å. The polaron is bound by 44.4 meV, and its mass is 2.5. With the band's anisotropy, the coupling adds to the polaron's mass, to first order, as α = 1.95 would in a round band. By direction and band, the masses run from about 0.47 to 11 or more, so one mass stands for them only roughly. The conductivity mass and the polaron's mass are unsure, since they depend on how the band is interpolated and averaged between the calculated directions. The band is no ellipsoid, and by a rough estimate its warping could change the polaron's mass by a tenth to a fifth. None of these numbers for the holes counts as a value, since in r²SCAN another valley at X, or a flat stretch of the band, lies within 0.05 eV of their edge, and the model leaves that out.", "Each band within 0.12 eV of an edge is calculated out to 0.4 Å⁻¹ from it, and interpolated smoothly between the calculated directions. The conductivity mass is from the carriers' mean squared speed in those bands, by Boltzmann's weights. Their kT is set to two fifths of the phonons' energy, so that a parabolic band's current would be carried at that energy.", "For the coupling and the range of masses, a band is taken as a parabola in each direction, which understates α and the polaron's mass where it flattens further out. Where it doesn't reach the phonons' energy, the parabola is fitted where it comes nearest to that, and is rough. In the coupling, a split-off band counts by its Boltzmann factor at 300 K, or is left out if it's over 0.04 eV away and flat in some direction. A polaron's mass is the conductivity mass times the factor that Feynman's whole solution gives for the ellipsoid that best fits its band.", "With so narrow a calculated gap, ε∞ and a light band's mass can be far off, and the polarons' values with them.", "The remaining notes are on the crystal's structure and ground state.", "At its size, the gap in r²SCAN is typically 20 to 40% too narrow, by our tests, and can be under half the real one."]}, "run_times": {"this_property": ["r²SCAN DFPT Γ-point phonons, permittivity and Born charges with their ground state (3 atoms, 432 k-points, further k-points of its own for the field's response): 29 s on 4 vCPUs (Intel Xeon).", "r²SCAN single point with band energies, 5 runs (3 atoms, 6×6×6 k-mesh): from 5 s (bands at 1 k-point) to 6 s (bands at 17 k-points) on 4 vCPUs (Intel Xeon), summing to 28 s.", "r²SCAN single point with band energies, 5 runs (3 atoms, 6×6×6 k-mesh): from 3 s to 6 s (both of those: bands at 3 k-points) on 4 vCPUs (Intel Xeon), summing to 21 s.", "Together these used 5.2 vCPU-minutes."]}}